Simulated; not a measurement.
{"material": "amorphous Y₀.₇Ba₀.₃O₁.₃₅ on GaN", "family": "amorphous insulators on GaN and silicon carbide", "design": {"channel": "GaN", "host": "Y", "guest": "Ba", "share": 0.3, "nitrogen": 0}, "what": "one periodic stack of amorphous Y₀.₇Ba₀.₃O₁.₃₅ and GaN(0001), with two interfaces", "formula": "Ba13Ga120Y30H18N120O67", "method": "Quenched from the melt with the learned potential PET-MAD, and partly relaxed in r²SCAN with the channel's inner planes held. The barriers use this stack's line-up, HSE06 edges for the channel, and dielectric-dependent PBE0 edges for the vibrating glass. The channel is two mirrored halves, whose backs are capped with hydrogen and face each other across a gap.", "check_against_measurements": {"summary": "Barriers for holes were compared with 18 photoemission values from three groups, mostly of simple oxides on GaN. A change of insulator within one group's values was 0.63 eV off, against 1.03 eV for predicting no change, but among the metal oxides alone it was hardly better than predicting no change. Barriers for electrons failed the same check (1.6 eV off, no better than no change), and oxynitrides, the interface's own dipole and the other properties are unchecked.", "properties": {"barrier for holes": {"bar": "missed, with an error in a change of 0.63 eV, where 0.5 was allowed and predicting no change gives 1.03", "least_change_taken_as_resolved": "0.65 eV"}}, "failed": {"barrier for electrons": "an error in a change of 1.63 eV, against a bar of 0.50 and 1.60 for predicting no change"}}, "known_limit": "Against 12 measured cases on GaN and SiC, ten of this method's conduction edges were within about 0.8 eV, as often high as low. MgO's was about 3 eV too low, and that of an oxide of Al and Ti 1.5 eV too high. So a change in the barrier for electrons between insulators was no better than predicting none.", "caveats": ["By our own rule, a cell is partly crystallised if its cations' strongest Bragg peak is over half a perfect crystal's. Glassy ones have 0.15 to 0.4 of it, and some lie between.", "The hybrid's gaps of these glasses can miss those of real films by about 2 eV either way. Silica's is 9.9 eV against a measured 8.9 (Afanas'ev and Stesmans, 2000), and MgO's barriers on GaN are 2.3 eV for holes and 0.1 for electrons, against a measured 1.2 and 2.8 (Supardan and colleagues, 2019)."], "quench_ps": 13.8, "partly_crystallised": false, "strongest_bragg_peak_of_the_cations": 0.295, "barriers_ev": {"electrons": 1.457, "holes": 0.544}, "r2scan_gap_at_one_k_point_ev": 1.801, "largest_force_left_ev_angstrom": 0.13, "structure_from_learned_potential": {"lattice_angstrom": [[9.567, 5.524, 0.0], [-9.567, 5.524, 0.0], [0.0, 0.0, 49.895]], "sites_fractional": [["Ga", 0.0005, 0.5024, 0.5628], ["Ga", 0.1739, 0.8342, 0.5631], ["Ga", 0.0034, 0.9995, 0.5517], ["Ga", 0.1684, 0.3321, 0.5627], ["Ga", 0.3347, 0.667, 0.5629], ["Ga", 0.3327, 0.164, 0.5629], ["Ga", 0.5012, 0.5026, 0.562], ["Ga", 0.6709, 0.834, 0.5633], ["Ga", 0.5037, 0.0051, 0.5627], ["Ga", 0.6687, 0.3439, 0.5631], ["Ga", 0.8384, 0.6712, 0.5632], ["Ga", 0.8375, 0.1727, 0.564], ["N", 0.1697, 0.6674, 0.5493], ["N", 0.3369, 0.0015, 0.5493], ["N", 0.1699, 0.1682, 0.5482], ["N", 0.3336, 0.5006, 0.5494], ["N", 0.5041, 0.8363, 0.5506], ["N", 0.4973, 0.3329, 0.5497], ["N", 0.6705, 0.6692, 0.5496], ["N", 0.8356, 0.0029, 0.5497], ["N", 0.6707, 0.173, 0.5505], ["N", 0.8363, 0.5056, 0.5493], ["N", 0.0063, 0.8336, 0.5486], ["N", 0.0025, 0.3349, 0.5498], ["Ga", 0.1671, 0.6663, 0.5106], ["Ga", 0.3338, 0.0001, 0.5105], ["Ga", 0.1705, 0.1703, 0.5089], ["Ga", 0.3336, 0.5006, 0.5105], ["Ga", 0.4999, 0.8334, 0.511], ["Ga", 0.5001, 0.3334, 0.5106], ["Ga", 0.6672, 0.6668, 0.5106], ["Ga", 0.8302, 0.0005, 0.5095], ["Ga", 0.6671, 0.1679, 0.511], ["Ga", 0.8337, 0.5003, 0.5105], ["Ga", 0.0007, 0.8296, 0.5091], ["Ga", 0.0003, 0.3337, 0.5108], ["N", 0.0, 0.5, 0.4975], ["N", 0.1667, 0.8333, 0.4975], ["N", 0.0, 0.0, 0.4975], ["N", 0.1667, 0.3333, 0.4975], ["N", 0.3333, 0.6667, 0.4975], ["N", 0.3333, 0.1667, 0.4975], ["N", 0.5, 0.5, 0.4975], ["N", 0.6667, 0.8333, 0.4975], ["N", 0.5, 0.0, 0.4975], ["N", 0.6667, 0.3333, 0.4975], ["N", 0.8333, 0.6667, 0.4975], ["N", 0.8333, 0.1667, 0.4975], ["Ga", 0.0, 0.5, 0.4582], ["Ga", 0.1667, 0.8333, 0.4582], ["Ga", 0.0, 0.0, 0.4582], ["Ga", 0.1667, 0.3333, 0.4582], ["Ga", 0.3333, 0.6667, 0.4582], ["Ga", 0.3333, 0.1667, 0.4582], ["Ga", 0.5, 0.5, 0.4582], ["Ga", 0.6667, 0.8333, 0.4582], ["Ga", 0.5, 0.0, 0.4582], ["Ga", 0.6667, 0.3333, 0.4582], ["Ga", 0.8333, 0.6667, 0.4582], ["Ga", 0.8333, 0.1667, 0.4582], ["N", 0.1667, 0.6667, 0.4454], ["N", 0.3333, 1.0, 0.4454], ["N", 0.1667, 0.1667, 0.4454], ["N", 0.3333, 0.5, 0.4454], ["N", 0.5, 0.8333, 0.4454], ["N", 0.5, 0.3333, 0.4454], ["N", 0.6667, 0.6667, 0.4454], ["N", 0.8333, 1.0, 0.4454], ["N", 0.6667, 0.1667, 0.4454], ["N", 0.8333, 0.5, 0.4454], ["N", 0.0, 0.8333, 0.4454], ["N", 1.0, 0.3333, 0.4454], ["Ga", 0.1667, 0.6667, 0.4062], ["Ga", 0.3333, 1.0, 0.4062], ["Ga", 0.1667, 0.1667, 0.4062], ["Ga", 0.3333, 0.5, 0.4062], ["Ga", 0.5, 0.8333, 0.4062], ["Ga", 0.5, 0.3333, 0.4062], ["Ga", 0.6667, 0.6667, 0.4062], ["Ga", 0.8333, 1.0, 0.4062], ["Ga", 0.6667, 0.1667, 0.4062], ["Ga", 0.8333, 0.5, 0.4062], ["Ga", 0.0, 0.8333, 0.4062], ["Ga", 1.0, 0.3333, 0.4062], ["N", 0.0, 0.5, 0.3933], ["N", 0.1667, 0.8333, 0.3933], ["N", 0.0, 0.0, 0.3933], ["N", 0.1667, 0.3333, 0.3933], ["N", 0.3333, 0.6667, 0.3933], ["N", 0.3333, 0.1667, 0.3933], ["N", 0.5, 0.5, 0.3933], ["N", 0.6667, 0.8333, 0.3933], ["N", 0.5, 0.0, 0.3933], ["N", 0.6667, 0.3333, 0.3933], ["N", 0.8333, 0.6667, 0.3933], ["N", 0.8333, 0.1667, 0.3933], ["Ga", 0.0, 0.5, 0.3541], ["Ga", 0.1667, 0.8333, 0.3541], ["Ga", 0.0, 0.0, 0.3541], ["Ga", 0.1667, 0.3333, 0.3541], ["Ga", 0.3333, 0.6667, 0.3541], ["Ga", 0.3333, 0.1667, 0.3541], ["Ga", 0.5, 0.5, 0.3541], ["Ga", 0.6667, 0.8333, 0.3541], ["Ga", 0.5, 0.0, 0.3541], ["Ga", 0.6667, 0.3333, 0.3541], ["Ga", 0.8333, 0.6667, 0.3541], ["Ga", 0.8333, 0.1667, 0.3541], ["N", 0.1667, 0.6667, 0.3413], ["N", 0.3333, 1.0, 0.3413], ["N", 0.1667, 0.1667, 0.3413], ["N", 0.3333, 0.5, 0.3413], ["N", 0.5, 0.8333, 0.3413], ["N", 0.5, 0.3333, 0.3413], ["N", 0.6667, 0.6667, 0.3413], ["N", 0.8333, 1.0, 0.3413], ["N", 0.6667, 0.1667, 0.3413], ["N", 0.8333, 0.5, 0.3413], ["N", 0.0, 0.8333, 0.3413], ["N", 1.0, 0.3333, 0.3413], ["H", 0.3333, 1.0, 0.3208], ["H", 0.1667, 0.1667, 0.3208], ["H", 0.3333, 0.5, 0.3208], ["H", 0.5, 0.8333, 0.3208], ["H", 0.6667, 0.6667, 0.3208], ["H", 0.6667, 0.1667, 0.3208], ["H", 0.8333, 0.5, 0.3208], ["H", 0.0, 0.8333, 0.3208], ["H", 1.0, 0.3333, 0.3208], ["Ga", 0.007, 0.5019, 0.998], ["Ga", 0.1615, 0.8298, 0.9983], ["Ga", 0.998, 0.9987, 0.9969], ["Ga", 0.1661, 0.3361, 0.0082], ["Ga", 0.3359, 0.6787, 0.9969], ["Ga", 0.3348, 0.1762, 0.9971], ["Ga", 0.5, 0.5045, 0.9985], ["Ga", 0.672, 0.8378, 0.999], ["Ga", 0.5019, 0.0003, 0.0088], ["Ga", 0.6682, 0.3339, 0.0009], ["Ga", 0.8322, 0.6674, 0.9998], ["Ga", 0.8344, 0.1642, 0.9999], ["N", 0.1688, 0.6686, 0.0123], ["N", 0.3331, 0.0034, 0.011], ["N", 0.1658, 0.1668, 0.0122], ["N", 0.3333, 0.5074, 0.0117], ["N", 0.5026, 0.8334, 0.0137], ["N", 0.5003, 0.3374, 0.0124], ["N", 0.6646, 0.6683, 0.0128], ["N", 0.8367, 0.0011, 0.0131], ["N", 0.6694, 0.1676, 0.0141], ["N", 0.8389, 0.501, 0.0123], ["N", 0.0005, 0.836, 0.0125], ["N", 0.9979, 0.3337, 0.0137], ["Ga", 0.1669, 0.6667, 0.0513], ["Ga", 0.3303, 0.0001, 0.052], ["Ga", 0.1658, 0.1636, 0.0522], ["Ga", 0.3362, 0.5037, 0.0522], ["Ga", 0.5006, 0.8305, 0.0528], ["Ga", 0.4999, 0.3341, 0.0515], ["Ga", 0.6669, 0.667, 0.0517], ["Ga", 0.8341, 0.9996, 0.0517], ["Ga", 0.6693, 0.169, 0.0533], ["Ga", 0.8351, 0.5012, 0.0515], ["Ga", 0.9996, 0.8336, 0.0514], ["Ga", 0.9976, 0.3339, 0.053], ["N", 0.0, 0.5, 0.0649], ["N", 0.1667, 0.8333, 0.0649], ["N", 0.0, 0.0, 0.0649], ["N", 0.1667, 0.3333, 0.0649], ["N", 0.3333, 0.6667, 0.0649], ["N", 0.3333, 0.1667, 0.0649], ["N", 0.5, 0.5, 0.0649], ["N", 0.6667, 0.8333, 0.0649], ["N", 0.5, 0.0, 0.0649], ["N", 0.6667, 0.3333, 0.0649], ["N", 0.8333, 0.6667, 0.0649], ["N", 0.8333, 0.1667, 0.0649], ["Ga", 0.0, 0.5, 0.1041], ["Ga", 0.1667, 0.8333, 0.1041], ["Ga", 0.0, 0.0, 0.1041], ["Ga", 0.1667, 0.3333, 0.1041], ["Ga", 0.3333, 0.6667, 0.1041], ["Ga", 0.3333, 0.1667, 0.1041], ["Ga", 0.5, 0.5, 0.1041], ["Ga", 0.6667, 0.8333, 0.1041], ["Ga", 0.5, 0.0, 0.1041], ["Ga", 0.6667, 0.3333, 0.1041], ["Ga", 0.8333, 0.6667, 0.1041], ["Ga", 0.8333, 0.1667, 0.1041], ["N", 0.1667, 0.6667, 0.1169], ["N", 0.3333, 1.0, 0.1169], ["N", 0.1667, 0.1667, 0.1169], ["N", 0.3333, 0.5, 0.1169], ["N", 0.5, 0.8333, 0.1169], ["N", 0.5, 0.3333, 0.1169], ["N", 0.6667, 0.6667, 0.1169], ["N", 0.8333, 1.0, 0.1169], ["N", 0.6667, 0.1667, 0.1169], ["N", 0.8333, 0.5, 0.1169], ["N", 0.0, 0.8333, 0.1169], ["N", 1.0, 0.3333, 0.1169], ["Ga", 0.1667, 0.6667, 0.1562], ["Ga", 0.3333, 1.0, 0.1562], ["Ga", 0.1667, 0.1667, 0.1562], ["Ga", 0.3333, 0.5, 0.1562], ["Ga", 0.5, 0.8333, 0.1562], ["Ga", 0.5, 0.3333, 0.1562], ["Ga", 0.6667, 0.6667, 0.1562], ["Ga", 0.8333, 1.0, 0.1562], ["Ga", 0.6667, 0.1667, 0.1562], ["Ga", 0.8333, 0.5, 0.1562], ["Ga", 0.0, 0.8333, 0.1562], ["Ga", 1.0, 0.3333, 0.1562], ["N", 0.0, 0.5, 0.169], ["N", 0.1667, 0.8333, 0.169], ["N", 0.0, 0.0, 0.169], ["N", 0.1667, 0.3333, 0.169], ["N", 0.3333, 0.6667, 0.169], ["N", 0.3333, 0.1667, 0.169], ["N", 0.5, 0.5, 0.169], ["N", 0.6667, 0.8333, 0.169], ["N", 0.5, 0.0, 0.169], ["N", 0.6667, 0.3333, 0.169], ["N", 0.8333, 0.6667, 0.169], ["N", 0.8333, 0.1667, 0.169], ["Ga", 0.0, 0.5, 0.2082], ["Ga", 0.1667, 0.8333, 0.2082], ["Ga", 0.0, 0.0, 0.2082], ["Ga", 0.1667, 0.3333, 0.2082], ["Ga", 0.3333, 0.6667, 0.2082], ["Ga", 0.3333, 0.1667, 0.2082], ["Ga", 0.5, 0.5, 0.2082], ["Ga", 0.6667, 0.8333, 0.2082], ["Ga", 0.5, 0.0, 0.2082], ["Ga", 0.6667, 0.3333, 0.2082], ["Ga", 0.8333, 0.6667, 0.2082], ["Ga", 0.8333, 0.1667, 0.2082], ["N", 0.1667, 0.6667, 0.221], ["N", 0.3333, 1.0, 0.221], ["N", 0.1667, 0.1667, 0.221], ["N", 0.3333, 0.5, 0.221], ["N", 0.5, 0.8333, 0.221], ["N", 0.5, 0.3333, 0.221], ["N", 0.6667, 0.6667, 0.221], ["N", 0.8333, 1.0, 0.221], ["N", 0.6667, 0.1667, 0.221], ["N", 0.8333, 0.5, 0.221], ["N", 0.0, 0.8333, 0.221], ["N", 1.0, 0.3333, 0.221], ["H", 0.3333, 1.0, 0.2415], ["H", 0.1667, 0.1667, 0.2415], ["H", 0.3333, 0.5, 0.2415], ["H", 0.5, 0.8333, 0.2415], ["H", 0.6667, 0.6667, 0.2415], ["H", 0.6667, 0.1667, 0.2415], ["H", 0.8333, 0.5, 0.2415], ["H", 0.0, 0.8333, 0.2415], ["H", 1.0, 0.3333, 0.2415], ["Y", 0.7382, 0.4865, 0.8814], ["Y", 0.1492, 0.7772, 0.8692], ["O", 0.6706, 0.3655, 0.5994], ["O", 0.1268, 0.8926, 0.6504], ["Y", 0.6478, 0.4776, 0.941], ["O", 0.5044, 0.5109, 0.5987], ["O", 0.4778, 0.706, 0.7051], ["O", 0.3466, 0.0159, 0.7798], ["Y", 0.9814, 0.8019, 0.9357], ["Y", 0.3229, 0.0001, 0.6277], ["Y", 0.7786, 0.8096, 0.8777], ["O", 0.1589, 0.2841, 0.8794], ["Y", 0.9678, 0.8396, 0.682], ["Ba", 0.3763, 0.2249, 0.8733], ["Y", 0.6864, 0.4246, 0.6679], ["O", 0.5116, 0.1709, 0.8382], ["O", 0.4866, 0.2075, 0.6471], ["O", 0.0161, 0.3305, 0.8347], ["Y", 0.4123, 0.5225, 0.6791], ["O", 0.1493, 0.8866, 0.8276], ["O", 0.5403, 0.4788, 0.6526], ["O", 0.9327, 0.9245, 0.9073], ["O", 0.8006, 0.52, 0.7978], ["O", 0.595, 0.3035, 0.91], ["Ba", 0.77, 0.5621, 0.7482], ["O", 0.8253, 0.0065, 0.8528], ["O", 0.1335, 0.5869, 0.8848], ["O", 0.4886, 0.5102, 0.9617], ["Y", 0.1775, 0.6491, 0.9322], ["O", 0.6707, 0.8588, 0.963], ["O", 0.6405, 0.8722, 0.905], ["O", 0.2561, 0.2211, 0.8224], ["Y", 0.3857, 0.2511, 0.7314], ["O", 0.0053, 0.5104, 0.5992], ["O", 0.1921, 0.8488, 0.9102], ["O", 0.5815, 0.7433, 0.6525], ["O", 0.8362, 0.1646, 0.6009], ["O", 0.9628, 0.0284, 0.7994], ["Y", 0.0149, 0.6816, 0.6259], ["Y", 0.9164, 0.9362, 0.7541], ["Y", 0.5232, 0.6962, 0.9357], ["Ba", 0.4116, 0.5939, 0.75], ["Ba", 0.2016, 0.2982, 0.934], ["O", 0.99, 0.8088, 0.7726], ["O", 0.8792, 0.2151, 0.9103], ["O", 0.3137, 0.5598, 0.9184], ["Y", 0.1778, 0.0497, 0.7953], ["O", 0.3262, 0.1839, 0.9609], ["O", 0.8042, 0.3492, 0.8639], ["Y", 0.4049, 0.9718, 0.8206], ["Y", 0.5064, 0.8317, 0.6222], ["O", 0.7231, 0.7318, 0.8285], ["O", 0.6647, 0.6283, 0.9096], ["Ba", 0.3694, 0.5956, 0.8692], ["O", 0.3607, 0.7295, 0.9613], ["O", 0.8964, 0.0004, 0.6661], ["O", 0.7621, 0.2762, 0.6606], ["Y", 0.7393, 0.9154, 0.8109], ["Y", 0.0006, 0.3688, 0.8773], ["Ba", 0.789, 0.2943, 0.8156], ["Y", 0.6814, 0.8707, 0.6898], ["O", 0.8857, 0.5455, 0.9207], ["O", 0.3808, 0.0408, 0.7166], ["O", 0.6952, 0.0632, 0.7042], ["O", 0.3007, 0.1423, 0.5993], ["O", 0.5446, 0.4606, 0.8618], ["Y", 0.8287, 0.0113, 0.9344], ["Y", 0.6783, 0.6558, 0.6244], ["O", 0.5067, 0.0124, 0.6003], ["O", 0.6012, 0.3359, 0.7057], ["O", 0.5086, 0.4138, 0.7596], ["O", 0.0584, 0.7712, 0.7118], ["O", 0.6851, 0.8394, 0.6004], ["Y", 0.0535, 0.1674, 0.8413], ["O", 0.1718, 0.3112, 0.599], ["O", 0.1609, 0.0825, 0.7494], ["O", 0.8426, 0.172, 0.9639], ["Ba", 0.9683, 0.0414, 0.6172], ["O", 0.6997, 0.8484, 0.7675], ["Y", 0.1995, 0.8816, 0.7456], ["O", 0.9919, 0.9945, 0.9603], ["Ba", 0.9482, 0.2407, 0.6834], ["O", 0.1827, 0.8327, 0.5993], ["O", 0.327, 0.3913, 0.7133], ["O", 0.155, 0.8179, 0.9619], ["Ba", 0.5276, 0.4087, 0.8125], ["O", 0.6663, 0.3144, 0.9648], ["Ba", 0.258, 0.7502, 0.6901], ["Y", 0.5441, 0.1156, 0.686], ["O", 0.9101, 0.6969, 0.8628], ["O", 0.1118, 0.5858, 0.6524], ["Ba", 0.5463, 0.9719, 0.7533], ["O", 0.0389, 0.4832, 0.9619], ["O", 0.6073, 0.0081, 0.8052], ["O", 0.3038, 0.7599, 0.7463], ["O", 0.455, 0.9368, 0.6553], ["Ba", 0.6447, 0.073, 0.8755], ["Y", 0.8404, 0.3402, 0.9396], ["Y", 0.378, 0.3331, 0.6236], ["O", 0.8157, 0.6596, 0.9638], ["Ba", 0.3997, 0.0295, 0.9423], ["O", 0.3379, 0.6631, 0.6003], ["Y", 0.6822, 0.2085, 0.6197], ["Y", 0.9089, 0.7222, 0.8172], ["O", 0.2483, 0.3932, 0.6509], ["Y", 0.1649, 0.4856, 0.6209], ["O", 0.8221, 0.8304, 0.7148], ["O", 0.3678, 0.8361, 0.8555], ["O", 0.8367, 0.6491, 0.6564], ["O", 0.8634, 0.7096, 0.5992]]}, "structure_after_r2scan": {"lattice_angstrom": [[9.567, 5.524, 0.0], [-9.567, 5.524, 0.0], [0.0, 0.0, 49.895]], "sites_fractional": [["Ga", 0.9958, 0.4998, 0.5626], ["Ga", 0.1699, 0.8304, 0.5634], ["Ga", 0.0013, 0.998, 0.5524], ["Ga", 0.1658, 0.3293, 0.5621], ["Ga", 0.3287, 0.6611, 0.5629], ["Ga", 0.3293, 0.1601, 0.5628], ["Ga", 0.497, 0.4985, 0.562], ["Ga", 0.6651, 0.8299, 0.564], ["Ga", 0.4994, 0.0007, 0.5632], ["Ga", 0.6654, 0.3402, 0.5638], ["Ga", 0.8338, 0.6693, 0.5636], ["Ga", 0.8349, 0.1703, 0.5647], ["N", 0.1654, 0.6641, 0.5492], ["N", 0.3334, 0.9976, 0.5494], ["N", 0.168, 0.1656, 0.5479], ["N", 0.3309, 0.4976, 0.549], ["N", 0.4991, 0.832, 0.5508], ["N", 0.4947, 0.3296, 0.5498], ["N", 0.6663, 0.6665, 0.5498], ["N", 0.8321, 0.9996, 0.5503], ["N", 0.6674, 0.1693, 0.5509], ["N", 0.8316, 0.5033, 0.5495], ["N", 0.0029, 0.8311, 0.5489], ["N", 0.9992, 0.3325, 0.5499], ["Ga", 0.1667, 0.6659, 0.5106], ["Ga", 0.3336, 0.9996, 0.5106], ["Ga", 0.17, 0.1697, 0.509], ["Ga", 0.3334, 0.5003, 0.5104], ["Ga", 0.4992, 0.833, 0.5112], ["Ga", 0.4998, 0.3329, 0.5108], ["Ga", 0.6667, 0.6665, 0.5108], ["Ga", 0.8297, 0.0002, 0.51], ["Ga", 0.6666, 0.1676, 0.5114], ["Ga", 0.8328, 0.5001, 0.5108], ["Ga", 0.0005, 0.8295, 0.5095], ["Ga", 0.9997, 0.3335, 0.5109], ["N", 0.0, 0.5, 0.4975], ["N", 0.1667, 0.8333, 0.4975], ["N", 0.0, 0.0, 0.4975], ["N", 0.1667, 0.3333, 0.4975], ["N", 0.3333, 0.6667, 0.4975], ["N", 0.3333, 0.1667, 0.4975], ["N", 0.5, 0.5, 0.4975], ["N", 0.6667, 0.8333, 0.4975], ["N", 0.5, 0.0, 0.4975], ["N", 0.6667, 0.3333, 0.4975], ["N", 0.8333, 0.6667, 0.4975], ["N", 0.8333, 0.1667, 0.4975], ["Ga", 0.0, 0.5, 0.4582], ["Ga", 0.1667, 0.8333, 0.4582], ["Ga", 0.0, 0.0, 0.4582], ["Ga", 0.1667, 0.3333, 0.4582], ["Ga", 0.3333, 0.6667, 0.4582], ["Ga", 0.3333, 0.1667, 0.4582], ["Ga", 0.5, 0.5, 0.4582], ["Ga", 0.6667, 0.8333, 0.4582], ["Ga", 0.5, 0.0, 0.4582], ["Ga", 0.6667, 0.3333, 0.4582], ["Ga", 0.8333, 0.6667, 0.4582], ["Ga", 0.8333, 0.1667, 0.4582], ["N", 0.1667, 0.6667, 0.4454], ["N", 0.3333, 1.0, 0.4454], ["N", 0.1667, 0.1667, 0.4454], ["N", 0.3333, 0.5, 0.4454], ["N", 0.5, 0.8333, 0.4454], ["N", 0.5, 0.3333, 0.4454], ["N", 0.6667, 0.6667, 0.4454], ["N", 0.8333, 1.0, 0.4454], ["N", 0.6667, 0.1667, 0.4454], ["N", 0.8333, 0.5, 0.4454], ["N", 0.0, 0.8333, 0.4454], ["N", 1.0, 0.3333, 0.4454], ["Ga", 0.1667, 0.6667, 0.4062], ["Ga", 0.3333, 1.0, 0.4062], ["Ga", 0.1667, 0.1667, 0.4062], ["Ga", 0.3333, 0.5, 0.4062], ["Ga", 0.5, 0.8333, 0.4062], ["Ga", 0.5, 0.3333, 0.4062], ["Ga", 0.6667, 0.6667, 0.4062], ["Ga", 0.8333, 1.0, 0.4062], ["Ga", 0.6667, 0.1667, 0.4062], ["Ga", 0.8333, 0.5, 0.4062], ["Ga", 0.0, 0.8333, 0.4062], ["Ga", 1.0, 0.3333, 0.4062], ["N", 0.0, 0.5, 0.3933], ["N", 0.1667, 0.8333, 0.3933], ["N", 0.0, 0.0, 0.3933], ["N", 0.1667, 0.3333, 0.3933], ["N", 0.3333, 0.6667, 0.3933], ["N", 0.3333, 0.1667, 0.3933], ["N", 0.5, 0.5, 0.3933], ["N", 0.6667, 0.8333, 0.3933], ["N", 0.5, 0.0, 0.3933], ["N", 0.6667, 0.3333, 0.3933], ["N", 0.8333, 0.6667, 0.3933], ["N", 0.8333, 0.1667, 0.3933], ["Ga", 0.0, 0.5, 0.3541], ["Ga", 0.1667, 0.8333, 0.3541], ["Ga", 0.0, 0.0, 0.3541], ["Ga", 0.1667, 0.3333, 0.3541], ["Ga", 0.3333, 0.6667, 0.3541], ["Ga", 0.3333, 0.1667, 0.3541], ["Ga", 0.5, 0.5, 0.3541], ["Ga", 0.6667, 0.8333, 0.3541], ["Ga", 0.5, 0.0, 0.3541], ["Ga", 0.6667, 0.3333, 0.3541], ["Ga", 0.8333, 0.6667, 0.3541], ["Ga", 0.8333, 0.1667, 0.3541], ["N", 0.1667, 0.6667, 0.3413], ["N", 0.3333, 1.0, 0.3413], ["N", 0.1667, 0.1667, 0.3413], ["N", 0.3333, 0.5, 0.3413], ["N", 0.5, 0.8333, 0.3413], ["N", 0.5, 0.3333, 0.3413], ["N", 0.6667, 0.6667, 0.3413], ["N", 0.8333, 1.0, 0.3413], ["N", 0.6667, 0.1667, 0.3413], ["N", 0.8333, 0.5, 0.3413], ["N", 0.0, 0.8333, 0.3413], ["N", 1.0, 0.3333, 0.3413], ["H", 0.3333, 1.0, 0.3208], ["H", 0.1667, 0.1667, 0.3208], ["H", 0.3333, 0.5, 0.3208], ["H", 0.5, 0.8333, 0.3208], ["H", 0.6667, 0.6667, 0.3208], ["H", 0.6667, 0.1667, 0.3208], ["H", 0.8333, 0.5, 0.3208], ["H", 0.0, 0.8333, 0.3208], ["H", 1.0, 0.3333, 0.3208], ["Ga", 0.0077, 0.5045, 0.9983], ["Ga", 0.1652, 0.8318, 0.9983], ["Ga", 0.9985, 0.9996, 0.9972], ["Ga", 0.1661, 0.3353, 0.0076], ["Ga", 0.337, 0.6771, 0.9973], ["Ga", 0.3336, 0.1738, 0.9987], ["Ga", 0.5, 0.5035, 0.9982], ["Ga", 0.6724, 0.8366, 0.9984], ["Ga", 0.5019, 0.9991, 0.0079], ["Ga", 0.6656, 0.331, 0.0001], ["Ga", 0.8326, 0.6651, 0.9979], ["Ga", 0.8351, 0.1625, 0.0005], ["N", 0.1702, 0.6693, 0.0126], ["N", 0.3341, 0.0031, 0.012], ["N", 0.1643, 0.1661, 0.013], ["N", 0.3338, 0.5061, 0.0119], ["N", 0.5043, 0.8334, 0.0135], ["N", 0.5012, 0.3375, 0.0126], ["N", 0.667, 0.6673, 0.0121], ["N", 0.8364, 0.9991, 0.0133], ["N", 0.6695, 0.1668, 0.0139], ["N", 0.8368, 0.4989, 0.0117], ["N", 0.0001, 0.8342, 0.0118], ["N", 0.9989, 0.3351, 0.0135], ["Ga", 0.1671, 0.667, 0.0513], ["Ga", 0.3309, 0.9999, 0.0521], ["Ga", 0.1654, 0.1638, 0.0523], ["Ga", 0.3361, 0.5033, 0.052], ["Ga", 0.501, 0.831, 0.0526], ["Ga", 0.5003, 0.3345, 0.0514], ["Ga", 0.6676, 0.667, 0.051], ["Ga", 0.8339, 0.999, 0.0517], ["Ga", 0.6688, 0.1687, 0.053], ["Ga", 0.8345, 0.501, 0.051], ["Ga", 0.9991, 0.833, 0.0508], ["Ga", 0.998, 0.3341, 0.0527], ["N", 0.0, 0.5, 0.0649], ["N", 0.1667, 0.8333, 0.0649], ["N", 0.0, 0.0, 0.0649], ["N", 0.1667, 0.3333, 0.0649], ["N", 0.3333, 0.6667, 0.0649], ["N", 0.3333, 0.1667, 0.0649], ["N", 0.5, 0.5, 0.0649], ["N", 0.6667, 0.8333, 0.0649], ["N", 0.5, 0.0, 0.0649], ["N", 0.6667, 0.3333, 0.0649], ["N", 0.8333, 0.6667, 0.0649], ["N", 0.8333, 0.1667, 0.0649], ["Ga", 0.0, 0.5, 0.1041], ["Ga", 0.1667, 0.8333, 0.1041], ["Ga", 0.0, 0.0, 0.1041], ["Ga", 0.1667, 0.3333, 0.1041], ["Ga", 0.3333, 0.6667, 0.1041], ["Ga", 0.3333, 0.1667, 0.1041], ["Ga", 0.5, 0.5, 0.1041], ["Ga", 0.6667, 0.8333, 0.1041], ["Ga", 0.5, 0.0, 0.1041], ["Ga", 0.6667, 0.3333, 0.1041], ["Ga", 0.8333, 0.6667, 0.1041], ["Ga", 0.8333, 0.1667, 0.1041], ["N", 0.1667, 0.6667, 0.1169], ["N", 0.3333, 1.0, 0.1169], ["N", 0.1667, 0.1667, 0.1169], ["N", 0.3333, 0.5, 0.1169], ["N", 0.5, 0.8333, 0.1169], ["N", 0.5, 0.3333, 0.1169], ["N", 0.6667, 0.6667, 0.1169], ["N", 0.8333, 1.0, 0.1169], ["N", 0.6667, 0.1667, 0.1169], ["N", 0.8333, 0.5, 0.1169], ["N", 0.0, 0.8333, 0.1169], ["N", 1.0, 0.3333, 0.1169], ["Ga", 0.1667, 0.6667, 0.1562], ["Ga", 0.3333, 1.0, 0.1562], ["Ga", 0.1667, 0.1667, 0.1562], ["Ga", 0.3333, 0.5, 0.1562], ["Ga", 0.5, 0.8333, 0.1562], ["Ga", 0.5, 0.3333, 0.1562], ["Ga", 0.6667, 0.6667, 0.1562], ["Ga", 0.8333, 1.0, 0.1562], ["Ga", 0.6667, 0.1667, 0.1562], ["Ga", 0.8333, 0.5, 0.1562], ["Ga", 0.0, 0.8333, 0.1562], ["Ga", 1.0, 0.3333, 0.1562], ["N", 0.0, 0.5, 0.169], ["N", 0.1667, 0.8333, 0.169], ["N", 0.0, 0.0, 0.169], ["N", 0.1667, 0.3333, 0.169], ["N", 0.3333, 0.6667, 0.169], ["N", 0.3333, 0.1667, 0.169], ["N", 0.5, 0.5, 0.169], ["N", 0.6667, 0.8333, 0.169], ["N", 0.5, 0.0, 0.169], ["N", 0.6667, 0.3333, 0.169], ["N", 0.8333, 0.6667, 0.169], ["N", 0.8333, 0.1667, 0.169], ["Ga", 0.0, 0.5, 0.2082], ["Ga", 0.1667, 0.8333, 0.2082], ["Ga", 0.0, 0.0, 0.2082], ["Ga", 0.1667, 0.3333, 0.2082], ["Ga", 0.3333, 0.6667, 0.2082], ["Ga", 0.3333, 0.1667, 0.2082], ["Ga", 0.5, 0.5, 0.2082], ["Ga", 0.6667, 0.8333, 0.2082], ["Ga", 0.5, 0.0, 0.2082], ["Ga", 0.6667, 0.3333, 0.2082], ["Ga", 0.8333, 0.6667, 0.2082], ["Ga", 0.8333, 0.1667, 0.2082], ["N", 0.1667, 0.6667, 0.221], ["N", 0.3333, 1.0, 0.221], ["N", 0.1667, 0.1667, 0.221], ["N", 0.3333, 0.5, 0.221], ["N", 0.5, 0.8333, 0.221], ["N", 0.5, 0.3333, 0.221], ["N", 0.6667, 0.6667, 0.221], ["N", 0.8333, 1.0, 0.221], ["N", 0.6667, 0.1667, 0.221], ["N", 0.8333, 0.5, 0.221], ["N", 0.0, 0.8333, 0.221], ["N", 1.0, 0.3333, 0.221], ["H", 0.3333, 1.0, 0.2415], ["H", 0.1667, 0.1667, 0.2415], ["H", 0.3333, 0.5, 0.2415], ["H", 0.5, 0.8333, 0.2415], ["H", 0.6667, 0.6667, 0.2415], ["H", 0.6667, 0.1667, 0.2415], ["H", 0.8333, 0.5, 0.2415], ["H", 0.0, 0.8333, 0.2415], ["H", 1.0, 0.3333, 0.2415], ["Y", 0.665, 0.4462, 0.8783], ["Y", 0.1058, 0.745, 0.8705], ["O", 0.6627, 0.3539, 0.6002], ["O", 0.1046, 0.8832, 0.6502], ["Y", 0.6346, 0.4646, 0.9389], ["O", 0.4939, 0.499, 0.5986], ["O", 0.4472, 0.6818, 0.7052], ["O", 0.3007, 0.9907, 0.7806], ["Y", 0.9934, 0.8254, 0.9379], ["Y", 0.3079, 0.9894, 0.6285], ["Y", 0.7595, 0.794, 0.8775], ["O", 0.1137, 0.2775, 0.8774], ["Y", 0.9414, 0.818, 0.6822], ["Ba", 0.3005, 0.1705, 0.8702], ["Y", 0.6613, 0.4037, 0.6677], ["O", 0.4512, 0.1281, 0.8376], ["O", 0.4732, 0.1942, 0.6477], ["O", 0.9737, 0.3322, 0.8345], ["Y", 0.3827, 0.4995, 0.6789], ["O", 0.1025, 0.8577, 0.8286], ["O", 0.5172, 0.4622, 0.6528], ["O", 0.9212, 0.9132, 0.9066], ["O", 0.7508, 0.4857, 0.7975], ["O", 0.4868, 0.2848, 0.9109], ["Ba", 0.7255, 0.5367, 0.7481], ["O", 0.7928, 0.9944, 0.8515], ["O", 0.0898, 0.5621, 0.8907], ["O", 0.4857, 0.5092, 0.9617], ["Y", 0.1865, 0.6571, 0.9327], ["O", 0.6759, 0.852, 0.9624], ["O", 0.637, 0.8692, 0.9055], ["O", 0.2013, 0.1899, 0.8219], ["Y", 0.3434, 0.2218, 0.7306], ["O", 0.9912, 0.503, 0.599], ["O", 0.17, 0.8397, 0.9099], ["O", 0.5544, 0.7224, 0.6525], ["O", 0.8314, 0.1608, 0.6016], ["O", 0.919, 0.0201, 0.7963], ["Y", 0.001, 0.6726, 0.626], ["Y", 0.8754, 0.9105, 0.7537], ["Y", 0.5219, 0.6942, 0.9344], ["Ba", 0.3758, 0.5704, 0.7501], ["Ba", 0.2413, 0.3133, 0.931], ["O", 0.9506, 0.7873, 0.774], ["O", 0.8342, 0.1943, 0.9103], ["O", 0.3133, 0.5634, 0.9174], ["Y", 0.124, 0.014, 0.7958], ["O", 0.3186, 0.182, 0.9632], ["O", 0.7348, 0.3062, 0.8625], ["Y", 0.3526, 0.9304, 0.8201], ["Y", 0.4839, 0.8147, 0.6225], ["O", 0.7016, 0.7197, 0.8312], ["O", 0.6378, 0.611, 0.9069], ["Ba", 0.3163, 0.5457, 0.8667], ["O", 0.3639, 0.7235, 0.962], ["O", 0.8667, 0.9751, 0.6661], ["O", 0.7442, 0.2582, 0.6618], ["Y", 0.7028, 0.8897, 0.8105], ["Y", 0.9407, 0.3537, 0.878], ["Ba", 0.7403, 0.2611, 0.8143], ["Y", 0.651, 0.8472, 0.69], ["O", 0.7983, 0.4577, 0.9147], ["O", 0.3514, 0.0179, 0.7168], ["O", 0.6677, 0.0394, 0.7056], ["O", 0.294, 0.1327, 0.5991], ["O", 0.4721, 0.4173, 0.8586], ["Y", 0.8233, 0.0103, 0.9327], ["Y", 0.6608, 0.6428, 0.6251], ["O", 0.4958, 0.0015, 0.6007], ["O", 0.5712, 0.3152, 0.7055], ["O", 0.4646, 0.3844, 0.7586], ["O", 0.028, 0.7457, 0.7117], ["O", 0.6688, 0.8297, 0.6011], ["Y", 0.0089, 0.1648, 0.8394], ["O", 0.1666, 0.3044, 0.5982], ["O", 0.12, 0.0519, 0.7481], ["O", 0.8445, 0.1653, 0.9647], ["Ba", 0.9493, 0.0185, 0.618], ["O", 0.6571, 0.8137, 0.7677], ["Y", 0.1615, 0.8576, 0.7459], ["O", 0.9935, 0.9977, 0.9605], ["Ba", 0.9265, 0.215, 0.6841], ["O", 0.1726, 0.8238, 0.5996], ["O", 0.2858, 0.3625, 0.712], ["O", 0.1657, 0.8264, 0.9621], ["Ba", 0.4693, 0.3513, 0.8105], ["O", 0.6538, 0.3015, 0.9639], ["Ba", 0.2378, 0.7372, 0.6908], ["Y", 0.522, 0.0992, 0.687], ["O", 0.8667, 0.6535, 0.863], ["O", 0.1069, 0.5847, 0.6512], ["Ba", 0.5096, 0.9497, 0.754], ["O", 0.0371, 0.496, 0.9618], ["O", 0.5603, 0.9712, 0.8064], ["O", 0.2714, 0.7399, 0.747], ["O", 0.4353, 0.9222, 0.6558], ["Ba", 0.6005, 0.0329, 0.8733], ["Y", 0.8427, 0.3347, 0.9419], ["Y", 0.3579, 0.3212, 0.623], ["O", 0.8253, 0.6497, 0.9615], ["Ba", 0.4073, 0.0591, 0.9391], ["O", 0.321, 0.6458, 0.6], ["Y", 0.6703, 0.1946, 0.6204], ["Y", 0.8672, 0.684, 0.8181], ["O", 0.22, 0.3702, 0.6506], ["Y", 0.1437, 0.4692, 0.6206], ["O", 0.7898, 0.8037, 0.7143], ["O", 0.3138, 0.7932, 0.8549], ["O", 0.8162, 0.6303, 0.656], ["O", 0.8516, 0.708, 0.5996]]}, "definitions": "The barrier for holes is the channel's valence edge less the insulator's, and that for electrons is the insulator's conduction edge less the channel's. By our own rule, the glass's valence edge passes over one filled level for every 20 anions, which in oxides usually puts it 0.2 to 0.7 eV under the highest, and with nitrogen can put it further. Its conduction edge passes over up to as many empty levels that are spread over fewer than ten atoms.", "run_times": ["r²SCAN and HSE06 on the channel's crystal (4 atoms): 11 s on 16 vCPUs (Intel Xeon).", "melt, quench and vibrations of the glass with PET-MAD, 6 runs (94 atoms): 1,695 to 3,672 s each on 4 vCPUs (AMD EPYC).", "r²SCAN relaxation of the glass in the DFT code, 6 runs (94 atoms): 184 to 677 s each on 16 vCPUs (Intel Xeon).", "levels of the glass in the DFT code, once with HSE06 and twice with dielectric-dependent PBE0, 6 runs (94 atoms): 364 to 770 s each on 16 vCPUs (Intel Xeon).", "melt and quench of the insulator on the channel with PET-MAD, 10 runs (278 atoms): 1,029 to 1,804 s each on 16 vCPUs (AMD EPYC).", "r²SCAN relaxation of the stack in the DFT code, 10 runs (368 atoms): 343 to 2,339 s each on 16 vCPUs (Intel Xeon)."]}